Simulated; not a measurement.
{"formula": "C5H6ClN3O", "space_group": "Pnma", "property": "relaxed structure and formation energy", "method": {"name": "r²SCAN+rVV10", "program": "dft", "known_error": "On molecular and organic crystals with hydrogen in our tests, none with a Hubbard U, it put 14 formation energies 0.1 eV per atom below their measured enthalpies, and made volumes 5% too small, on average. Its competing phases and elements may have used any of our builds. Put on one zero, their energies agreed within 0.13 meV per atom in nine of ten, but about one magnetic run in fifty ended in another state."}, "notes": ["The hull is built from a list of measured and predicted phases of these elements, in the same method. Most of those were relaxed by a learned potential and then loosely by DFT, which in a few left the potential's cell as it was.", "The formation energy leaves out zero-point energy, which matters with so much hydrogen.", "The cohesive energy is relative to free atoms, and not to free molecules.", "An organic compound can lie far above the hull and still keep, since its bonds change only over high barriers.", "The groups are judged by their atoms' distances, and leave out bonds to metals.", "A label such as C1 counts that element's sites, in the structure's order.", "The formation energy is relative to graphite, H₂ molecules, O₂ molecules, N₂ molecules and Cl₂ molecules.", "Our list of phases has no other structure of this formula, so none was compared.", "In a crystal of molecules, the gap in r²SCAN+rVV10 was typically 35 to 45% narrower than by G₀W₀ in our tests."], "values": {"formation_energy_eV_per_atom": -0.195, "energy_above_hull_meV_per_atom": 288, "cohesive_energy_eV_per_atom": 4.64, "band_gap_eV": 4.03, "gap_is_direct": false, "least_direct_gap_eV": 4.05, "density_g_per_cm3": 1.61, "volume_Å3_per_atom": 10.29, "magnetic_order": "none", "covalent_groups_of_non_metals_per_formula_unit": {"C5H6ClN3O": 1}, "dimensions_of_bonding": 0, "is_polar": false, "nearest_neighbours_Å": {"C–H": 1.09, "C–N": 1.31, "C–O": 1.31, "C–Cl": 1.73}, "neighbours": {"C1": "3 H at 1.09 Å and 1 O at 1.45 Å", "C2": "1 O at 1.31 Å and 2 N at 1.33 and 1.34 Å", "C3": "2 N at 1.31 and 1.33 Å (128° apart) and 1 Cl at 1.73 Å", "C4": "3 H at 1.09 Å and 1 C at 1.48 Å", "C5": "2 N at 1.34 Å (124° apart) and 1 C at 1.48 Å", "H1, H2, H3 and H4": "1 C at 1.09 Å", "O": "2 C at 1.31 and 1.45 Å (117° apart)", "N1, N2 and N3": "2 C at 1.31 to 1.34 Å (113 to 115° apart)", "Cl": "1 C at 1.73 Å"}, "lowest_mixture_of_other_formulas": [{"formula": "NH4Cl", "space_group": "P-43m", "share_of_atoms": 0.375, "formation_energy_eV_per_atom": -0.706, "structure_is_from": "the Materials Project"}, {"formula": "C", "share_of_atoms": 0.289}, {"formula": "NH4HCO3", "space_group": "Pccn", "share_of_atoms": 0.156, "formation_energy_eV_per_atom": -0.965, "structure_is_from": "the Materials Project"}, {"formula": "N2", "space_group": "P4_2/mnm", "share_of_atoms": 0.094, "formation_energy_eV_per_atom": -0.047, "structure_is_from": "the Materials Project"}, {"formula": "NH4CH2O2N", "space_group": "Ibam", "share_of_atoms": 0.086, "formation_energy_eV_per_atom": -0.731, "structure_is_from": "the Materials Project"}], "energy_above_that_mixture_meV_per_atom": 288}, "measured": ["Measured at an unlisted temperature: a = 7.636 Å, b = 6.567 Å and c = 13.746 Å (Blake et al., Acta Crystallographica C, 1994; COD 2010031). The relaxed volume is 4.5% smaller. In the measured cell, the relaxed fractional coordinates put every atom but H within 0.23 Å of its measured place, and every H within 0.44 Å. A measured place of H is often rough, above all where it was found with X-rays, which hardly see H and put it too near the atom that it is bonded to.", "Measured: volume 10.77 Å³/atom (293 K, diffraction)."], "structure": {"cell": {"a": 7.514, "b": 6.434, "c": 13.621}, "sites": [["C", "4c", 0.0992, 0.25, 0.2411], ["C", "4c", 0.1075, 0.25, 0.0682], ["C", "4c", 0.1119, 0.25, 0.9056], ["C", "4c", 0.1524, 0.25, 0.5168], ["C", "4c", 0.3498, 0.25, 0.5166], ["H", "4c", 0.099, 0.25, 0.5909], ["H", "4c", 0.1998, 0.25, 0.2984], ["H", "8d", -0.0165, 0.6112, 0.7549], ["H", "8d", 0.1042, 0.1138, 0.477], ["O", "4c", 0.1995, 0.25, 0.1503], ["N", "4c", 0.2074, 0.25, 0.9864], ["N", "4c", 0.4304, 0.25, 0.4291], ["N", "4c", 0.4358, 0.25, 0.6029], ["Cl", "4c", 0.23, 0.25, 0.7967]], "relaxed_in": "r²SCAN+rVV10", "before_relaxation": {"source": "a measured one from the Crystallography Open Database", "space_group": "Pnma", "cell": {"a": 7.636, "b": 6.567, "c": 13.746}, "sites": [["C", "4c", 0.0693, 0.25, 0.2411], ["C", "4c", 0.0957, 0.25, 0.0697], ["C", "4c", 0.1201, 0.25, 0.9093], ["C", "4c", 0.1553, 0.25, 0.5334], ["C", "4c", 0.3532, 0.25, 0.5235], ["H", "4c", 0.1243, 0.25, 0.6011], ["H", "4c", 0.1425, 0.25, 0.2978], ["H", "8d", 0.0044, 0.6316, 0.7586], ["H", "8d", 0.1083, 0.1306, 0.5027], ["O", "4c", 0.1773, 0.25, 0.1545], ["N", "4c", 0.2048, 0.25, 0.9929], ["N", "4c", 0.4208, 0.25, 0.4336], ["N", "4c", 0.4483, 0.25, 0.6059], ["Cl", "4c", 0.2484, 0.25, 0.8055]]}}, "notes_on_the_results": {"notes": ["DFT reaches this structure both by itself and after a learned potential has taken the relaxation's first steps. No distortion of lower symmetry was looked for, except any that an order of spins or orbitals brings, so the crystal may be unstable against one.", "The strongest bonds, judged by their lengths, form separate C₅H₆ON₃Cl groups, and the shortest contact between those is H–H at 2.23 Å. Between atoms other than H it is N–Cl at 3.06 Å.", "The relaxed crystal is itself among the listed phases, and the Materials Project or the COD lists a sample in its space group.", "No moments survive from a start with parallel spins.", "The band gap is indirect, from the zone-boundary point k = (0, 0.5, 0) to Γ. The least direct gap lies at Γ. Here k is in the reciprocal axes of the conventional cell."]}, "run_times": {"relaxation_and_ground_state": ["The learned potential PET-MAD, first guess at the structure, which DFT may not use (64 atoms): 25 s on 4 vCPUs (Intel Xeon).", "r²SCAN+rVV10 single point, 2 runs (64 atoms, 18 k-points, spin-polarised): 11 to 24 s each on 16 vCPUs.", "r²SCAN+rVV10 relaxation, 4 runs (64 atoms): from 19 s (18 k-points, 2 steps) to 25 s (18 k-points, 10 steps) on 16 vCPUs, summing to 87 s.", "r²SCAN+rVV10 single point with band energies, 2 runs (64 atoms, 18 k-points): 8 s (bands at 15 k-points) and 15 s (bands at 36 k-points) on 16 vCPUs (AMD EPYC).", "Together these used 40 vCPU-minutes."]}}